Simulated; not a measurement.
{"formula": "Nb5Mo4Ru", "space_group": "P4/mmm", "property": "relaxed structure and formation energy", "method": {"name": "r²SCAN", "program": "dft", "known_error": "On alloys and other crystals with few anions or none in our tests, it missed measured formation enthalpies by 0.05 eV per atom and volumes by 1.5% on average. Its competing phases and elements may have used any of our builds. Put on one zero, their energies agreed within 0.13 meV per atom in nine of ten, but about one magnetic run in fifty ended in another state."}, "notes": ["A learned potential took the relaxation's first steps, and DFT finished it. No distortion of lower symmetry was looked for, except any that an order of spins or orbitals brings, so the crystal may be unstable against one.", "The hull is built from a list of measured and predicted phases of these elements, in the same method. Most of those were relaxed by a learned potential and then loosely by DFT, which in a few left the potential's cell as it was.", "In our tests the cohesive energies of 22 transition metals missed by 0.4 eV per atom on average, and a compound carries its elements' errors in proportion.", "The states at the Fermi level are averaged over about 0.1 eV.", "A label such as Nb1 counts that element's sites, in the structure's order.", "The formation energy is relative to bcc Nb, bcc Mo and hcp Ru.", "Our list of phases has no other structure of this formula, so none was compared."], "values": {"formation_energy_eV_per_atom": -0.181, "energy_above_hull_meV_per_atom": 18, "cohesive_energy_eV_per_atom": 6.28, "band_gap_eV": 0.0, "states_at_fermi_level_per_eV_per_atom": 0.48, "unenhanced_sommerfeld_coefficient_mJ_per_K2_per_mol_of_atoms": 1.13, "density_g_per_cm3": 9.54, "volume_Å3_per_atom": 16.53, "magnetic_order": "none", "dimensions_of_bonding": 3, "is_polar": false, "nearest_neighbours_Å": {"Nb–Mo": 2.76, "Nb–Ru": 2.78}, "neighbours": {"Nb1": "8 Mo at 2.78 Å and 6 Nb (4 at 3.21 and 2 at 3.24 Å)", "Nb2": "8 Mo (4 at 2.78 and 4 at 2.79 Å) and 6 Nb (1 at 3.19, 4 at 3.21 and 1 at 3.24 Å)", "Nb3": "4 Mo at 2.76 Å, 4 Ru at 2.78 Å and 6 Nb (1 at 3.19 and 5 at 3.21 Å)", "Mo1": "8 Nb (4 at 2.78 and 4 at 2.79 Å) and 6 Mo (4 at 3.21, 1 at 3.22 and 1 at 3.25 Å)", "Mo2": "8 Nb (4 at 2.76 and 4 at 2.78 Å), 1 Ru at 3.18 Å and 5 Mo (4 at 3.21 and 1 at 3.25 Å)", "Ru": "8 Nb at 2.78 Å, 2 Mo at 3.18 Å and 4 Ru at 3.21 Å"}, "lowest_mixture_of_other_formulas": [{"formula": "Nb6Mo5Ru", "space_group": "Immm", "share_of_atoms": 0.8, "formation_energy_eV_per_atom": -0.19, "structure_is_from": "Alexandria"}, {"formula": "Nb3Mo2Ru", "space_group": "Cmmm", "share_of_atoms": 0.2, "formation_energy_eV_per_atom": -0.234, "structure_is_from": "Alexandria"}], "energy_above_that_mixture_meV_per_atom": 18}, "structure": {"cell": {"a": 3.208, "c": 16.068}, "sites": [["Nb", "1a", 0, 0, 0], ["Nb", "2g", 0, 0, 0.2017], ["Nb", "2g", 0, 0, 0.4002], ["Mo", "2h", 0.5, 0.5, 0.1001], ["Mo", "2h", 0.5, 0.5, 0.3021], ["Ru", "1d", 0.5, 0.5, 0.5]], "relaxed_in": "r²SCAN", "before_relaxation": {"source": "a calculated one from the Alexandria database", "space_group": "P4/mmm", "cell": {"a": 3.223, "c": 16.127}, "sites": [["Nb", "1a", 0, 0, 0], ["Nb", "2g", 0, 0, 0.2014], ["Nb", "2g", 0, 0, 0.3998], ["Mo", "2h", 0.5, 0.5, 0.1], ["Mo", "2h", 0.5, 0.5, 0.3018], ["Ru", "1d", 0.5, 0.5, 0.5]]}}, "notes_on_the_results": {"notes": ["The relaxed crystal is itself among the listed phases, one from Alexandria.", "No lower state came from starting with parallel or opposed spins."]}, "run_times": {"relaxation_and_ground_state": ["The learned potential PET-MAD, first guess at the structure, which DFT may not use (10 atoms): 16 s on 4 vCPUs (AMD EPYC).", "r²SCAN single point, 9 runs (10 atoms): from 10 s (256 k-points, light settings) to 24 s (256 k-points, spin-polarised, light settings) on 4 vCPUs (AMD EPYC), summing to 2.6 min.", "r²SCAN single point, 2 runs (20 atoms, 128 k-points, spin-polarised, light settings): 13 s each on 16 vCPUs (AMD EPYC).", "r²SCAN relaxation, 2 runs (10 atoms): 8 s (256 k-points, 5 steps) and 15 s (512 k-points, 4 steps) on 16 vCPUs (AMD EPYC).", "r²SCAN single point with band energies (10 atoms, 288 k-points, bands at 145 k-points): 9 s on 16 vCPUs (AMD EPYC).", "Together these used 27 vCPU-minutes."]}}